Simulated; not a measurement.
{"material": "amorphous Al₀.₆Sr₀.₄O₁.₃ on Ge", "family": "amorphous insulators on silicon, germanium and other cubic channels", "design": {"channel": "Ge", "host": "Al", "guest": "Sr", "share": 0.4, "nitrogen": 0}, "what": "one periodic stack of amorphous Al₀.₆Sr₀.₄O₁.₃ and Ge(001), with two interfaces", "formula": "Al36Sr24Ge88O94", "method": "A stack is periodic, with two abrupt interfaces on Ge(001), and has no native oxide, interlayer, hydrogen or fixed charge. The insulator has just enough extra anions to take the electrons of the faces' cut bonds. The insulator was melted and quenched between the faces by the learned potential PET-MAD, with every mass set to 25 u, under restraints that keep the channel whole, its back bonds free of anions, the anions apart and the film unpolarised. Then r²SCAN relaxed it for up to about eight steps at one k-point, with the channel's inner planes held, and lined up the two sides by the potentials at their atoms. The insulator's edges are medians over 6 cells of the glass alone, which PET-MAD quenched and r²SCAN relaxed. They are from PBE0 with 1/ε∞ of exact exchange, in one snapshot of PET-MAD's zero-point and 300 K vibrations. The channel's edges are HSE06's at r²SCAN's lattice, with the valence edge raised as spin–orbit coupling raises r²SCAN's. The code is our DFT code, but for the channel's lattice and spin–orbit shift and the glass's ε∞, which are VASP's.", "check_against_measurements": {"summary": "This method failed its check, against internal photoemission from one group on 12 channels and photoemission from seven groups on silicon. Between channels, a change in the insulator's conduction edge over the channel's valence edge was 0.68 eV off (root mean square), where 0.5 was allowed and predicting no change gives 0.70. A change of insulator was 0.69 eV off for electrons, against 0.64, and 0.87 for holes, against 0.92. Without silica, both were about twice as far off as predicting no change. Against internal photoemission, the conduction edges of insulators other than silica lay 0.5 eV too low on silicon, on average, and 0.5 eV too high on germanium. Barriers for holes were 0.7 eV too high on average, and Al₂O₃'s and HfO₂'s on silicon 0.9 to 2.3 eV too high. Nine of the alloy channels weren't compared, SiGe among them. The channel's gap, which the barrier for electrons subtracts, is unchecked, as are the density, the permittivity and the bonds.", "properties": {}}, "caveats": ["The potential feels no long-range field, and it sets where the ions near the interface end up, and so the interface's dipole. Melting eight pairs again in r²SCAN moved their mean barriers by up to 0.7 eV, and the standard errors leave that out.", "A stack has a gap if r²SCAN gives it over 0.3 eV at its one k-point. The others are averaged in, and the mean is unsound if they are the majority.", "By our own rule, a cell is partly crystallised if its cations' strongest Bragg peak is over half a perfect crystal's. Glassy ones have 0.15 to 0.4 of it, and some lie between.", "The hybrid's gaps of these glasses can miss those of real films by about 2 eV either way. Silica's is 9.9 eV against a measured 8.9 (Afanas'ev and Stesmans, 2000)."], "against_photoemission": "This very pair wasn't compared. In the check's Al₂O₃ on Ge, the insulator's conduction edge over the channel's valence edge is 0.58 eV above one group's measured value, and the barrier for holes is 0.48 eV above what follows from that group's gap of the insulator. This design may miss by another amount.", "this_stack": {"electron_barrier_ev": 2.507, "hole_barrier_ev": 3.032, "r2scan_gap_at_one_k_point_ev": 0.477}, "mean_of_all_stacks": {"electron_barrier_ev": 2.557, "hole_barrier_ev": 2.981, "percent_with_a_gap": 100.0}, "partly_crystallised": false, "strongest_bragg_peak_of_the_cations": 0.16, "mean_atom_of_the_channel_faces": {"bonds_to_insulator_anions": 2.125, "bonds_to_insulator_cations": 0.125, "bonds_along_the_face": 0.0, "share_with_under_four_bonds": 0.062}, "largest_force_left_ev_angstrom": 0.075, "quench_ps": 13.8, "structure_from_learned_potential": {"lattice_angstrom": [[11.361, 0.0, 0.0], [0.0, 11.361, 0.0], [0.0, 0.0, 35.022]], "sites_fractional": [["Ge", 0.9803, 0.9677, 0.4109], ["Ge", 0.2706, 0.2788, 0.4059], ["Ge", 0.9787, 0.4697, 0.4082], ["Ge", 0.2825, 0.766, 0.4104], ["Ge", 0.4945, 0.9741, 0.4047], ["Ge", 0.7484, 0.2709, 0.4039], ["Ge", 0.4894, 0.4979, 0.4076], ["Ge", 0.7697, 0.7531, 0.4064], ["Ge", 0.1194, 0.3691, 0.3646], ["Ge", 0.3804, 0.1263, 0.3679], ["Ge", 0.1268, 0.8667, 0.3691], ["Ge", 0.381, 0.6294, 0.3645], ["Ge", 0.6139, 0.3808, 0.3622], ["Ge", 0.873, 0.119, 0.37], ["Ge", 0.628, 0.8615, 0.3639], ["Ge", 0.8827, 0.6186, 0.3657], ["Ge", 0.9951, 0.2428, 0.3258], ["Ge", 0.248, 0.0003, 0.3278], ["Ge", 0.0034, 0.7486, 0.3257], ["Ge", 0.2466, 0.5021, 0.3261], ["Ge", 0.4977, 0.2463, 0.324], ["Ge", 0.7485, 0.0002, 0.3264], ["Ge", 0.5005, 0.7483, 0.3229], ["Ge", 0.7498, 0.502, 0.3248], ["Ge", 0.125, 0.125, 0.2838], ["Ge", 0.375, 0.375, 0.2838], ["Ge", 0.125, 0.625, 0.2838], ["Ge", 0.375, 0.875, 0.2838], ["Ge", 0.625, 0.125, 0.2838], ["Ge", 0.875, 0.375, 0.2838], ["Ge", 0.625, 0.625, 0.2838], ["Ge", 0.875, 0.875, 0.2838], ["Ge", 0.0, 0.0, 0.2433], ["Ge", 0.25, 0.25, 0.2433], ["Ge", 0.0, 0.5, 0.2433], ["Ge", 0.25, 0.75, 0.2433], ["Ge", 0.5, 0.0, 0.2433], ["Ge", 0.75, 0.25, 0.2433], ["Ge", 0.5, 0.5, 0.2433], ["Ge", 0.75, 0.75, 0.2433], ["Ge", 0.125, 0.375, 0.2027], ["Ge", 0.375, 0.125, 0.2027], ["Ge", 0.125, 0.875, 0.2027], ["Ge", 0.375, 0.625, 0.2027], ["Ge", 0.625, 0.375, 0.2027], ["Ge", 0.875, 0.125, 0.2027], ["Ge", 0.625, 0.875, 0.2027], ["Ge", 0.875, 0.625, 0.2027], ["Ge", 0.0, 0.25, 0.1622], ["Ge", 0.25, 0.0, 0.1622], ["Ge", 0.0, 0.75, 0.1622], ["Ge", 0.25, 0.5, 0.1622], ["Ge", 0.5, 0.25, 0.1622], ["Ge", 0.75, 0.0, 0.1622], ["Ge", 0.5, 0.75, 0.1622], ["Ge", 0.75, 0.5, 0.1622], ["Ge", 0.125, 0.125, 0.1216], ["Ge", 0.375, 0.375, 0.1216], ["Ge", 0.125, 0.625, 0.1216], ["Ge", 0.375, 0.875, 0.1216], ["Ge", 0.625, 0.125, 0.1216], ["Ge", 0.875, 0.375, 0.1216], ["Ge", 0.625, 0.625, 0.1216], ["Ge", 0.875, 0.875, 0.1216], ["Ge", 0.001, 0.0, 0.0797], ["Ge", 0.2541, 0.2515, 0.0803], ["Ge", 0.0068, 0.4982, 0.0808], ["Ge", 0.2465, 0.7524, 0.0804], ["Ge", 0.5021, 0.0022, 0.079], ["Ge", 0.7513, 0.2506, 0.0778], ["Ge", 0.4993, 0.5007, 0.0811], ["Ge", 0.739, 0.7602, 0.0829], ["Ge", 0.1475, 0.3888, 0.0391], ["Ge", 0.3792, 0.1353, 0.0367], ["Ge", 0.125, 0.8803, 0.0373], ["Ge", 0.3649, 0.6176, 0.0422], ["Ge", 0.6248, 0.38, 0.0381], ["Ge", 0.8916, 0.1324, 0.0368], ["Ge", 0.6464, 0.8993, 0.0379], ["Ge", 0.871, 0.6307, 0.049], ["Ge", 0.0543, 0.2375, 0.0014], ["Ge", 0.2554, 0.0064, 0.9949], ["Ge", 0.9657, 0.7629, 0.0054], ["Ge", 0.2824, 0.4803, 0.9875], ["Ge", 0.482, 0.2887, 0.9937], ["Ge", 0.8351, 0.0232, 0.9793], ["Ge", 0.4867, 0.7705, 0.0132], ["Ge", 0.7661, 0.5083, 0.0045], ["Al", 0.9868, 0.9658, 0.7214], ["Sr", 0.6941, 0.4832, 0.4705], ["O", 0.4785, 0.2458, 0.9451], ["O", 0.3325, 0.3486, 0.7569], ["O", 0.4419, 0.1459, 0.4794], ["O", 0.7479, 0.5991, 0.9609], ["Sr", 0.5601, 0.5556, 0.9305], ["O", 0.1549, 0.5422, 0.7513], ["O", 0.5455, 0.2074, 0.7582], ["Al", 0.4619, 0.0238, 0.8093], ["O", 0.4458, 0.4956, 0.5741], ["O", 0.5952, 0.7258, 0.8788], ["O", 0.1538, 0.6598, 0.6818], ["O", 0.2556, 0.6102, 0.9606], ["O", 0.4404, 0.4452, 0.9808], ["O", 0.2257, 0.0976, 0.6562], ["Al", 0.5359, 0.083, 0.7199], ["Sr", 0.608, 0.6268, 0.5871], ["O", 0.1269, 0.0371, 0.7307], ["O", 0.7828, 0.2151, 0.6735], ["Sr", 0.429, 0.3506, 0.689], ["Sr", 0.3032, 0.0331, 0.8828], ["O", 0.9433, 0.8565, 0.7524], ["Sr", 0.055, 0.8607, 0.9243], ["O", 0.1342, 0.6646, 0.8861], ["O", 0.9462, 0.035, 0.943], ["O", 0.7136, 0.5295, 0.8525], ["O", 0.8685, 0.0733, 0.8642], ["Sr", 0.6829, 0.8321, 0.9397], ["Al", 0.7953, 0.4231, 0.822], ["Al", 0.3248, 0.5306, 0.8351], ["O", 0.049, 0.0123, 0.4514], ["O", 0.7486, 0.9024, 0.6091], ["Al", 0.5232, 0.4047, 0.543], ["Sr", 0.775, 0.3501, 0.7353], ["O", 0.658, 0.3447, 0.8165], ["Al", 0.1717, 0.2438, 0.9309], ["Al", 0.6099, 0.8897, 0.5857], ["O", 0.2536, 0.9428, 0.9452], ["O", 0.8936, 0.7113, 0.6603], ["O", 0.2193, 0.2517, 0.4511], ["O", 0.835, 0.7171, 0.8977], ["O", 0.5343, 0.022, 0.5766], ["O", 0.9025, 0.3211, 0.8387], ["O", 0.8682, 0.4955, 0.7861], ["O", 0.1008, 0.2896, 0.7633], ["Al", 0.2618, 0.0315, 0.6997], ["O", 0.773, 0.1542, 0.7916], ["O", 0.2058, 0.4367, 0.8208], ["O", 0.3693, 0.8978, 0.4253], ["Sr", 0.6825, 0.8167, 0.6685], ["O", 0.2478, 0.592, 0.611], ["Sr", 0.2377, 0.4909, 0.476], ["O", 0.4357, 0.3932, 0.5008], ["Sr", 0.1664, 0.2305, 0.8347], ["Sr", 0.9576, 0.6406, 0.7309], ["Sr", 0.6376, 0.1657, 0.9035], ["O", 0.6718, 0.1008, 0.5131], ["Sr", 0.3567, 0.7486, 0.6513], ["O", 0.3576, 0.4086, 0.4141], ["Al", 0.6764, 0.4885, 0.6656], ["Sr", 0.9608, 0.9048, 0.8222], ["O", 0.8232, 0.4979, 0.6906], ["O", 0.8557, 0.3978, 0.9855], ["O", 0.3403, 0.7541, 0.8982], ["Al", 0.8854, 0.563, 0.6487], ["Al", 0.4759, 0.819, 0.8745], ["O", 0.8435, 0.3884, 0.4215], ["O", 0.6361, 0.7984, 0.5457], ["Al", 0.5739, 0.4456, 0.8446], ["O", 0.4811, 0.9256, 0.9117], ["Al", 0.9032, 0.3648, 0.9395], ["Al", 0.2554, 0.6127, 0.9122], ["O", 0.9085, 0.9712, 0.6782], ["O", 0.4973, 0.7367, 0.9609], ["O", 0.2546, 0.6925, 0.4512], ["Sr", 0.0191, 0.5199, 0.8471], ["Al", 0.3875, 0.3468, 0.9124], ["Al", 0.6153, 0.1386, 0.5585], ["O", 0.0143, 0.4904, 0.6344], ["Sr", 0.1005, 0.2715, 0.6465], ["O", 0.8583, 0.8627, 0.9839], ["O", 0.6812, 0.0145, 0.7124], ["O", 0.5372, 0.15, 0.6706], ["Al", 0.1507, 0.5475, 0.6463], ["Al", 0.2964, 0.4743, 0.5826], ["Sr", 0.9397, 0.8702, 0.6206], ["Al", 0.0474, 0.1512, 0.757], ["O", 0.8605, 0.8712, 0.4259], ["O", 0.4662, 0.5138, 0.8198], ["Al", 0.1729, 0.2975, 0.5608], ["Sr", 0.3802, 0.1337, 0.6087], ["O", 0.5955, 0.0059, 0.4419], ["Al", 0.8843, 0.1711, 0.8251], ["Al", 0.3838, 0.2082, 0.7643], ["Sr", 0.2372, 0.0569, 0.4761], ["Al", 0.7362, 0.6898, 0.8583], ["O", 0.5645, 0.1084, 0.8353], ["O", 0.014, 0.1093, 0.8041], ["O", 0.6675, 0.2509, 0.4468], ["O", 0.3317, 0.503, 0.8876], ["O", 0.5097, 0.9787, 0.7641], ["Al", 0.2386, 0.564, 0.7106], ["Sr", 0.3874, 0.7911, 0.7591], ["Al", 0.2238, 0.7629, 0.8582], ["O", 0.0385, 0.5102, 0.4502], ["Sr", 0.7083, 0.8795, 0.4911], ["O", 0.3833, 0.8838, 0.9958], ["Al", 0.3881, 0.849, 0.9454], ["O", 0.5015, 0.2489, 0.5523], ["Sr", 0.8369, 0.3572, 0.5791], ["O", 0.3853, 0.6097, 0.7148], ["O", 0.2256, 0.4433, 0.678], ["Al", 0.5437, 0.6049, 0.7141], ["O", 0.5252, 0.8106, 0.6192], ["O", 0.2613, 0.1957, 0.5338], ["O", 0.341, 0.125, 0.8052], ["O", 0.0385, 0.3028, 0.9543], ["O", 0.2929, 0.2383, 0.8937], ["O", 0.4224, 0.8951, 0.835], ["O", 0.7119, 0.6939, 0.448], ["O", 0.6013, 0.3667, 0.6466], ["O", 0.2036, 0.4409, 0.5429], ["Al", 0.8825, 0.6188, 0.933], ["Al", 0.6317, 0.1978, 0.8008], ["Sr", 0.7049, 0.8768, 0.7683], ["O", 0.9291, 0.489, 0.9116], ["O", 0.5876, 0.6193, 0.665], ["O", 0.0362, 0.2621, 0.5795], ["O", 0.0833, 0.1678, 0.8955], ["O", 0.6982, 0.1991, 0.5964], ["Al", 0.394, 0.2479, 0.5127], ["O", 0.1486, 0.8934, 0.8591], ["O", 0.9928, 0.6866, 0.9613], ["O", 0.6686, 0.45, 0.5373], ["Al", 0.8107, 0.0827, 0.6955], ["O", 0.833, 0.2483, 0.9177], ["O", 0.705, 0.0342, 0.9536], ["Al", 0.1962, 0.4071, 0.77], ["O", 0.9195, 0.1171, 0.7311], ["O", 0.6016, 0.4618, 0.7168], ["Al", 0.5932, 0.1348, 0.4713], ["O", 0.2662, 0.3284, 0.6031], ["O", 0.5876, 0.7341, 0.7367], ["O", 0.3207, 0.8909, 0.7015], ["O", 0.2605, 0.3715, 0.9473], ["Al", 0.6544, 0.2231, 0.6447], ["O", 0.5277, 0.3811, 0.8881], ["O", 0.1706, 0.1469, 0.9755], ["O", 0.7669, 0.5206, 0.6201], ["O", 0.7874, 0.7765, 0.8222], ["O", 0.2821, 0.6769, 0.8229], ["Al", 0.9334, 0.1364, 0.905], ["O", 0.3708, 0.1253, 0.7221]]}, "structure_after_r2scan": {"lattice_angstrom": [[11.361, 0.0, 0.0], [0.0, 11.361, 0.0], [0.0, 0.0, 35.022]], "sites_fractional": [["Ge", 0.9781, 0.9688, 0.4105], ["Ge", 0.2697, 0.2778, 0.4069], ["Ge", 0.974, 0.4704, 0.4087], ["Ge", 0.2803, 0.7602, 0.41], ["Ge", 0.4898, 0.9697, 0.405], ["Ge", 0.7416, 0.2688, 0.4023], ["Ge", 0.4912, 0.4918, 0.4173], ["Ge", 0.7676, 0.7557, 0.4059], ["Ge", 0.121, 0.3705, 0.3657], ["Ge", 0.3802, 0.126, 0.3687], ["Ge", 0.1272, 0.8676, 0.3673], ["Ge", 0.3881, 0.6194, 0.3654], ["Ge", 0.6065, 0.3894, 0.3624], ["Ge", 0.8701, 0.1189, 0.368], ["Ge", 0.6248, 0.8613, 0.3638], ["Ge", 0.8799, 0.6192, 0.3656], ["Ge", 0.9956, 0.2448, 0.3259], ["Ge", 0.2495, 0.0011, 0.3273], ["Ge", 0.0021, 0.7477, 0.3254], ["Ge", 0.2479, 0.5025, 0.3266], ["Ge", 0.4987, 0.2478, 0.3246], ["Ge", 0.7467, 0.9976, 0.3258], ["Ge", 0.498, 0.7456, 0.3232], ["Ge", 0.7489, 0.5008, 0.3248], ["Ge", 0.125, 0.125, 0.2838], ["Ge", 0.375, 0.375, 0.2838], ["Ge", 0.125, 0.625, 0.2838], ["Ge", 0.375, 0.875, 0.2838], ["Ge", 0.625, 0.125, 0.2838], ["Ge", 0.875, 0.375, 0.2838], ["Ge", 0.625, 0.625, 0.2838], ["Ge", 0.875, 0.875, 0.2838], ["Ge", 0.0, 0.0, 0.2433], ["Ge", 0.25, 0.25, 0.2433], ["Ge", 0.0, 0.5, 0.2433], ["Ge", 0.25, 0.75, 0.2433], ["Ge", 0.5, 0.0, 0.2433], ["Ge", 0.75, 0.25, 0.2433], ["Ge", 0.5, 0.5, 0.2433], ["Ge", 0.75, 0.75, 0.2433], ["Ge", 0.125, 0.375, 0.2027], ["Ge", 0.375, 0.125, 0.2027], ["Ge", 0.125, 0.875, 0.2027], ["Ge", 0.375, 0.625, 0.2027], ["Ge", 0.625, 0.375, 0.2027], ["Ge", 0.875, 0.125, 0.2027], ["Ge", 0.625, 0.875, 0.2027], ["Ge", 0.875, 0.625, 0.2027], ["Ge", 0.0, 0.25, 0.1622], ["Ge", 0.25, 0.0, 0.1622], ["Ge", 0.0, 0.75, 0.1622], ["Ge", 0.25, 0.5, 0.1622], ["Ge", 0.5, 0.25, 0.1622], ["Ge", 0.75, 0.0, 0.1622], ["Ge", 0.5, 0.75, 0.1622], ["Ge", 0.75, 0.5, 0.1622], ["Ge", 0.125, 0.125, 0.1216], ["Ge", 0.375, 0.375, 0.1216], ["Ge", 0.125, 0.625, 0.1216], ["Ge", 0.375, 0.875, 0.1216], ["Ge", 0.625, 0.125, 0.1216], ["Ge", 0.875, 0.375, 0.1216], ["Ge", 0.625, 0.625, 0.1216], ["Ge", 0.875, 0.875, 0.1216], ["Ge", 0.0007, 0.9982, 0.0798], ["Ge", 0.254, 0.2506, 0.0807], ["Ge", 0.0071, 0.497, 0.0814], ["Ge", 0.2476, 0.7499, 0.0807], ["Ge", 0.5024, 0.0012, 0.0792], ["Ge", 0.753, 0.2495, 0.0783], ["Ge", 0.4988, 0.5002, 0.0816], ["Ge", 0.7391, 0.7599, 0.083], ["Ge", 0.1447, 0.3853, 0.0388], ["Ge", 0.3765, 0.131, 0.0369], ["Ge", 0.1226, 0.8745, 0.0374], ["Ge", 0.3656, 0.616, 0.0418], ["Ge", 0.6244, 0.3776, 0.0391], ["Ge", 0.888, 0.1273, 0.0365], ["Ge", 0.6487, 0.901, 0.0376], ["Ge", 0.8694, 0.6274, 0.0493], ["Ge", 0.0533, 0.2316, 0.002], ["Ge", 0.2512, 0.9995, 0.9961], ["Ge", 0.9638, 0.7571, 0.0055], ["Ge", 0.2809, 0.4771, 0.9896], ["Ge", 0.4818, 0.2833, 0.9952], ["Ge", 0.8323, 0.0173, 0.9797], ["Ge", 0.4872, 0.7711, 0.0147], ["Ge", 0.7667, 0.5026, 0.0052], ["Al", 0.9868, 0.9553, 0.7208], ["Sr", 0.7488, 0.4965, 0.4725], ["O", 0.4815, 0.2432, 0.9466], ["O", 0.3314, 0.3412, 0.7564], ["O", 0.4365, 0.1456, 0.4773], ["O", 0.7453, 0.591, 0.9614], ["Sr", 0.5536, 0.5504, 0.9324], ["O", 0.1481, 0.5326, 0.7508], ["O", 0.5464, 0.1984, 0.7582], ["Al", 0.4629, 0.0153, 0.8095], ["O", 0.4409, 0.4928, 0.5711], ["O", 0.5918, 0.719, 0.8799], ["O", 0.1431, 0.6528, 0.681], ["O", 0.2565, 0.6044, 0.961], ["O", 0.4386, 0.4383, 0.9841], ["O", 0.2266, 0.0984, 0.6568], ["Al", 0.5349, 0.0729, 0.72], ["Sr", 0.6022, 0.6244, 0.5847], ["O", 0.1267, 0.0274, 0.7305], ["O", 0.7792, 0.2037, 0.6729], ["Sr", 0.4184, 0.3382, 0.687], ["Sr", 0.2985, 0.0233, 0.8833], ["O", 0.9422, 0.8458, 0.7519], ["Sr", 0.0472, 0.8544, 0.9241], ["O", 0.1291, 0.6571, 0.8869], ["O", 0.9453, 0.0329, 0.944], ["O", 0.7114, 0.5241, 0.8523], ["O", 0.8683, 0.0714, 0.8642], ["Sr", 0.6798, 0.8263, 0.9398], ["Al", 0.7912, 0.417, 0.8214], ["Al", 0.3207, 0.5236, 0.8353], ["O", 0.0452, 0.0094, 0.4515], ["O", 0.7344, 0.9146, 0.6133], ["Al", 0.5179, 0.4056, 0.5382], ["Sr", 0.7617, 0.3438, 0.734], ["O", 0.6535, 0.3381, 0.8177], ["Al", 0.1718, 0.2381, 0.9319], ["Al", 0.6057, 0.8906, 0.5861], ["O", 0.2487, 0.9346, 0.9465], ["O", 0.8765, 0.7052, 0.6584], ["O", 0.2107, 0.2526, 0.4514], ["O", 0.8308, 0.7111, 0.8984], ["O", 0.5259, 0.0189, 0.5743], ["O", 0.9017, 0.3188, 0.8386], ["O", 0.861, 0.4907, 0.7851], ["O", 0.1006, 0.28, 0.7626], ["Al", 0.2613, 0.0259, 0.6993], ["O", 0.7754, 0.1569, 0.791], ["O", 0.2038, 0.4285, 0.8203], ["O", 0.3668, 0.8898, 0.4255], ["Sr", 0.6686, 0.8093, 0.6682], ["O", 0.2412, 0.5838, 0.6103], ["Sr", 0.2197, 0.4821, 0.4762], ["O", 0.4177, 0.3918, 0.4994], ["Sr", 0.1686, 0.2233, 0.8347], ["Sr", 0.9499, 0.6304, 0.7292], ["Sr", 0.6367, 0.1616, 0.9032], ["O", 0.6671, 0.099, 0.5119], ["Sr", 0.3535, 0.7372, 0.6503], ["O", 0.3568, 0.4064, 0.4161], ["Al", 0.6638, 0.4795, 0.6637], ["Sr", 0.9566, 0.8995, 0.8213], ["O", 0.8103, 0.491, 0.6891], ["O", 0.8558, 0.392, 0.9864], ["O", 0.3359, 0.7467, 0.8986], ["Al", 0.8727, 0.5565, 0.6472], ["Al", 0.4717, 0.8117, 0.8753], ["O", 0.8434, 0.3794, 0.4181], ["O", 0.6489, 0.8006, 0.5472], ["Al", 0.5713, 0.4408, 0.8454], ["O", 0.4767, 0.9179, 0.9126], ["Al", 0.9035, 0.3596, 0.9402], ["Al", 0.2504, 0.6044, 0.9126], ["O", 0.9098, 0.9623, 0.6775], ["O", 0.4954, 0.7325, 0.9624], ["O", 0.2399, 0.6845, 0.4494], ["Sr", 0.0164, 0.5136, 0.8455], ["Al", 0.3858, 0.3399, 0.9134], ["Al", 0.6078, 0.1363, 0.5568], ["O", 0.0033, 0.4853, 0.6337], ["Sr", 0.0955, 0.2652, 0.6457], ["O", 0.8588, 0.857, 0.9831], ["O", 0.6805, 0.0043, 0.7129], ["O", 0.5341, 0.1371, 0.6707], ["Al", 0.1409, 0.5418, 0.645], ["Al", 0.2924, 0.4688, 0.5813], ["Sr", 0.9231, 0.8653, 0.619], ["Al", 0.046, 0.1419, 0.7565], ["O", 0.8587, 0.8736, 0.4244], ["O", 0.4628, 0.508, 0.8209], ["Al", 0.1672, 0.2918, 0.5602], ["Sr", 0.3751, 0.1299, 0.6077], ["O", 0.5901, 0.0003, 0.4423], ["Al", 0.8858, 0.1687, 0.8249], ["Al", 0.3849, 0.2019, 0.7643], ["Sr", 0.2329, 0.0554, 0.4749], ["Al", 0.7324, 0.6835, 0.8589], ["O", 0.5679, 0.0989, 0.835], ["O", 0.0145, 0.1036, 0.8043], ["O", 0.6663, 0.2435, 0.4451], ["O", 0.3252, 0.4942, 0.8878], ["O", 0.5087, 0.9681, 0.7643], ["Al", 0.2285, 0.5574, 0.7095], ["Sr", 0.3809, 0.7862, 0.7574], ["Al", 0.2181, 0.7549, 0.8587], ["O", 0.0005, 0.5092, 0.4552], ["Sr", 0.7065, 0.8818, 0.4908], ["O", 0.3835, 0.8826, 0.9967], ["Al", 0.3848, 0.8425, 0.9465], ["O", 0.4979, 0.2489, 0.5492], ["Sr", 0.8295, 0.3473, 0.579], ["O", 0.3744, 0.6044, 0.714], ["O", 0.2151, 0.4368, 0.677], ["Al", 0.5318, 0.5953, 0.7124], ["O", 0.5174, 0.8051, 0.6167], ["O", 0.2555, 0.1903, 0.5329], ["O", 0.3443, 0.1199, 0.8057], ["O", 0.0388, 0.2981, 0.9551], ["O", 0.2936, 0.2284, 0.8956], ["O", 0.4193, 0.8893, 0.836], ["O", 0.7171, 0.6966, 0.4487], ["O", 0.5939, 0.3533, 0.6461], ["O", 0.1942, 0.4362, 0.5428], ["Al", 0.8798, 0.6121, 0.9331], ["Al", 0.6324, 0.1911, 0.8008], ["Sr", 0.7011, 0.8595, 0.7669], ["O", 0.9279, 0.4832, 0.912], ["O", 0.5727, 0.6096, 0.6629], ["O", 0.0312, 0.2562, 0.5791], ["O", 0.0819, 0.1653, 0.896], ["O", 0.6904, 0.1922, 0.5954], ["Al", 0.3862, 0.2454, 0.5112], ["O", 0.1428, 0.8856, 0.8597], ["O", 0.9898, 0.6796, 0.9617], ["O", 0.6651, 0.4485, 0.5334], ["Al", 0.8096, 0.0717, 0.695], ["O", 0.8314, 0.2435, 0.9189], ["O", 0.7047, 0.0283, 0.9527], ["Al", 0.1943, 0.3987, 0.7692], ["O", 0.9182, 0.1041, 0.7312], ["O", 0.5891, 0.453, 0.7149], ["Al", 0.5882, 0.1323, 0.4702], ["O", 0.2632, 0.3228, 0.602], ["O", 0.5793, 0.7235, 0.7348], ["O", 0.3193, 0.8848, 0.6996], ["O", 0.2615, 0.3653, 0.9489], ["Al", 0.6499, 0.2105, 0.6443], ["O", 0.5249, 0.3772, 0.8891], ["O", 0.1695, 0.1411, 0.9766], ["O", 0.7551, 0.5117, 0.6186], ["O", 0.7836, 0.7722, 0.8232], ["O", 0.2748, 0.6688, 0.8233], ["Al", 0.932, 0.1329, 0.9054], ["O", 0.3703, 0.1162, 0.7229]]}, "definitions": "The barrier for holes is the channel's valence edge less the insulator's, and that for electrons is the insulator's conduction edge less the channel's. By our own rule, the glass's valence edge passes over one filled level for every 20 anions, which in oxides usually puts it 0.2 to 0.7 eV under the highest, and with nitrogen can put it further. Its conduction edge passes over up to as many empty levels that are spread over fewer than ten atoms.", "run_times": ["r²SCAN and HSE06 on the channel's crystal in our DFT code (8 atoms): 44 s on 16 vCPUs (Intel Xeon).", "melt, quench and vibrations of the glass with PET-MAD, 6 runs (115 atoms): 1,566 to 2,793 s each on 4 vCPUs (AMD EPYC).", "r²SCAN relaxation of the glass in our DFT code, 6 runs (115 atoms): 110 to 306 s each on 16 vCPUs (AMD EPYC, Intel Xeon).", "levels of the glass in our DFT code, once with HSE06 and twice with dielectric-dependent PBE0, 6 runs (115 atoms): 234 to 694 s each on 16 vCPUs (AMD EPYC, Intel Xeon).", "melt and quench of the insulator on the channel with PET-MAD, 10 runs (242 atoms): 986 to 2,566 s each on 16 vCPUs (AMD EPYC).", "r²SCAN relaxation of the stack in our DFT code, 10 runs (242 atoms): 253 to 791 s each on 16 vCPUs (AMD EPYC, Intel Xeon)."]}